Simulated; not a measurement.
{"formula": "HfCrB2", "space_group": "Amm2", "property": "relaxed structure and formation energy", "method": {"name": "r²SCAN", "program": "dft", "known_error": "On alloys and other crystals with few anions or none in our tests, it missed measured formation enthalpies by 0.05 eV per atom and volumes by 1.5% on average. Its competing phases and elements may have used any of our builds. Put on one zero, their energies agreed within 0.13 meV per atom in nine of ten, but about one magnetic run in fifty ended in another state."}, "notes": ["A learned potential took the relaxation's first steps, and DFT finished it. No distortion of lower symmetry was looked for, except any that an order of spins or orbitals brings, so the crystal may be unstable against one.", "The values with spin–orbit coupling rest on a further run, with no atom moved. All the others leave it out.", "The hull is built from a list of measured and predicted phases of these elements, in the same method. Most of those were relaxed by a learned potential and then loosely by DFT, which in a few left the potential's cell as it was.", "In our tests the cohesive energies of 22 transition metals missed by 0.4 eV per atom on average, and a compound carries its elements' errors in proportion.", "A label such as B1 counts that element's sites, in the structure's order.", "Our list of phases has no other structure of this formula, so none was compared.", "r²SCAN puts the magnetic metals Cr, Fe and Co too low in energy beside many of their compounds, so one that has been made can seem unstable, most of all where that element is among its competing phases. In our tests, the formation energies of CoSb, Co₂P, Zr₂Co, HfCo₂, FeGe, FeSi and Cr₃Si lay about 0.1 to 0.2 eV per atom above measured ones, but those of Pt's alloys with Cr or Fe (CrPt₃, FePt, FePt₃ and Fe₃Pt) lay about as far below."], "caution": "Some of these results are doubtful; see the notes after them.", "values": {"formation_energy_eV_per_atom": -0.575, "energy_above_hull_meV_per_atom": 227, "cohesive_energy_eV_per_atom": 6.13, "band_gap_eV": 0.0, "states_at_fermi_level_per_eV_per_atom": 0.07, "unenhanced_sommerfeld_coefficient_mJ_per_K2_per_mol_of_atoms": 0.17, "density_g_per_cm3": 9.97, "volume_Å3_per_atom": 10.49, "magnetic_order": "none", "formation_energy_with_spin_orbit_eV_per_atom": -0.579, "band_gap_with_spin_orbit_eV": 0.0, "states_at_fermi_level_with_spin_orbit_per_eV_per_atom": 0.07, "dimensions_of_bonding": 3, "is_polar": true, "nearest_neighbours_Å": {"B–B": 1.78, "Cr–B": 2.18, "Hf–B": 2.41}, "neighbours": {"Hf": "7 B (4 at 2.41, 2 at 2.45 and 1 at 2.47 Å), 6 Cr (4 at 2.87 and 2 at 2.94 Å) and 4 Hf (2 at 3.07 and 2 at 3.14 Å)", "Cr": "6 B (2 at 2.18 and 4 at 2.28 Å), 6 Hf (4 at 2.87 and 2 at 2.94 Å) and 4 Cr (2 at 3.07 and 2 at 3.14 Å) [1 more B at 2.84 Å]", "B1": "2 B at 1.78 Å (120° apart), 4 Cr at 2.28 Å and 3 Hf (2 at 2.45 and 1 at 2.47 Å)", "B2": "2 B at 1.78 Å (120° apart), 2 Cr at 2.18 Å and 4 Hf at 2.41 Å"}, "lowest_mixture_of_other_formulas": [{"formula": "HfB2", "space_group": "P6/mmm", "share_of_atoms": 0.75, "formation_energy_eV_per_atom": -1.07, "structure_is_from": "the Materials Project"}, {"formula": "Cr", "share_of_atoms": 0.25}], "energy_above_that_mixture_meV_per_atom": 227}, "structure": {"cell": {"a": 3.073, "b": 3.14, "c": 8.7}, "sites": [["Hf", "2a", 0, 0, 0], ["Cr", "2b", 0.5, 0, 0.288], ["B", "2a", 0, 0, 0.7165], ["B", "2b", 0.5, 0, 0.6142]], "relaxed_in": "r²SCAN", "before_relaxation": {"source": "a guess, made by putting other elements into a known structure and scaling its cell", "space_group": "Amm2", "cell": {"a": 3.085, "b": 3.18, "c": 8.45}, "sites": [["Hf", "2a", 0, 0, 0], ["Cr", "2b", 0.5, 0, 0.2933], ["B", "2a", 0, 0, 0.7074], ["B", "2b", 0.5, 0, 0.5886]]}}, "notes_on_the_results": {"notes": ["The states at the Fermi level are averaged over about 0.1 eV. Its bands overlap so little that this average may be what gives it most of them, so they and the Sommerfeld coefficient are only rough.", "The formation energy is relative to hcp Hf, antiferromagnetic bcc Cr and α-rhombohedral B.", "No lower state came from starting with parallel or opposed spins.", "It has no gap, as the valence and conduction bands overlap, by at least 0.17 eV.", "With spin–orbit coupling it has no gap, as the valence and conduction bands overlap by at least 0.18 eV. Without it there is none, as they overlap by at least 0.17 eV. The two overlaps come from different k-points, so a change in them needn't all be the coupling's.", "Its bands, in r²SCAN, touch or overlap only slightly, and that functional can close a real gap."]}, "run_times": {"relaxation_and_ground_state": ["The learned potential PET-OMat, first guess at the structure, which DFT may not use (4 atoms): 8 s on 4 vCPUs (AMD EPYC).", "r²SCAN single point, 15 runs: from 9 s (4 atoms, 200 k-points, spin-polarised) to 43 s (8 atoms, 378 k-points, spin-polarised, light settings) on 4 vCPUs (AMD EPYC), summing to 5.5 min.", "r²SCAN single point, 2 runs (16 atoms, 192 k-points, spin-polarised, light settings): 18 to 21 s each on 16 vCPUs (AMD EPYC).", "r²SCAN relaxation (4 atoms, 864 k-points, 7 steps): 16 s on 4 vCPUs (AMD EPYC).", "r²SCAN relaxation, 5 runs: from 15 s (4 atoms, 768 k-points, spin-polarised, 8 steps) to 26 s (8 atoms, 378 k-points, spin-polarised, 9 steps) on 16 vCPUs, summing to 96 s.", "r²SCAN single point with band energies, 2 runs (4 atoms, 972 k-points): 11 s (bands at 27 k-points) and 20 s (bands at 748 k-points) on 4 vCPUs (AMD EPYC).", "r²SCAN single point with band energies (4 atoms, 972 k-points, bands at 2,546 k-points): 13 s on 16 vCPUs (AMD EPYC).", "r²SCAN single point with density of states (4 atoms, 4,000 k-points): 28 s on 4 vCPUs (AMD EPYC).", "r²SCAN+SOC single point with density of states (4 atoms, 4,000 k-points): 25 s on 16 vCPUs (AMD EPYC).", "r²SCAN+SOC single point with band energies (4 atoms, 4,000 k-points, bands at 13 k-points): 24 s on 16 vCPUs (AMD EPYC).", "Together these used 80 vCPU-minutes."]}}